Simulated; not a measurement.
{"formula": "Na2CuNiF7", "space_group": "Imma", "property": "magnetic ground state among collinear orders", "method": {"name": "r²SCAN+U (U = 3 eV on Cu and 2.4 eV on Ni)", "program": "dft", "known_error": "On oxides and halides with a U in our tests, it told rightly whether a magnet has a net moment or is an antiferromagnet in 158 of 184, missed measured ordered moments by 0.3 μB on average, and gave an order to 10 of 11 that really have none. Its competing phases and elements may have used any of our builds. Put on one zero, their energies agreed within 0.13 meV per atom in nine of ten, but about one magnetic run in fifty ended in another state."}, "notes": ["The moments are spins alone, and a site's is that within a sphere whose radius is about 0.4 of its atom's shortest bond.", "A label such as F1 counts that element's sites, in the structure's order.", "In our tests on five chlorides and bromides, the gap in r²SCAN with a U was up to 1.5 eV too narrow. We have tested no fluoride, whose gap may be several eV too narrow.", "Where Cu is beyond divalent, the gap and the moments can be false: r²SCAN with a U gave both to LaCuO₃, whose films are paramagnetic metals (Wang et al., arXiv:2504.07369, 2025)."], "caution": "Some of these results are doubtful; see the notes after them.", "structure": {"cell": {"a": 7.105, "b": 10.138, "c": 7.346}, "sites": [["Na", "4a", 0, 0, 0], ["Na", "4c", 0.25, 0.25, 0.25], ["Cu", "4b", 0, 0, 0.5], ["Ni", "4d", 0.25, 0.25, 0.75], ["F", "4e", 0, 0.25, 0.8605], ["F", "8h", 0, 0.0909, 0.2723], ["F", "16j", 0.1975, 0.1155, 0.5654]], "relaxed_in": "r²SCAN+U (U = 3 eV on Cu and 2.4 eV on Ni)", "starting_structure": "a guess, made by putting other elements into another crystal's structure, and relaxing or resizing it with learned potentials"}, "values": {"magnetic_order": "ferrimagnetic", "kind_of_order_is_decided_in_this_method": true, "net_moment_μB_per_formula_unit": 0.0, "site_moments_μB": {"Cu": 1.18, "Ni": -1.65, "F1": -0.04, "F2": 0.12, "F3": 0.08}, "list_of_orders": [{"order": "the ground state's order (spins opposed in none of the Ni–Ni pairs at 3.55 Å, all of the Cu–Ni pairs at 3.60 Å and none of the Cu–Cu pairs at 5.12 Å)", "energy_meV_per_magnetic_atom": -77}, {"order": "spins opposed in half of the Ni–Ni pairs at 3.55 Å, 3/4 of the Cu–Ni pairs at 3.60 Å and half of the Cu–Cu pairs at 5.12 Å", "energy_meV_per_magnetic_atom": -57}, {"order": "spins opposed in none of the Ni–Ni pairs at 3.55 Å, half of the Cu–Ni pairs at 3.60 Å and none of the Cu–Cu pairs at 5.12 Å", "energy_meV_per_magnetic_atom": -42}, {"order": "spins opposed in all of the Ni–Ni pairs at 3.55 Å, half of the Cu–Ni pairs at 3.60 Å and none of the Cu–Cu pairs at 5.12 Å", "energy_meV_per_magnetic_atom": -40}, {"order": "parallel spins", "energy_meV_per_magnetic_atom": 0}]}, "ground_state": {"method": "r²SCAN+U", "program": "dft", "energy_above_hull_meV_per_atom": 0}, "notes_on_the_results": {"notes": ["By their coarse meshes of k-points, the list's energies can be several meV off.", "Spins are parallel out to 3.55 Å, and opposed in all of the Cu–Ni pairs at 3.60 Å and in none of the Cu–Cu pairs at 5.07 Å.", "This is the lowest state found from 12 collinear starts. The list's distances and energies, per Cu or Ni atom, are from rougher runs with fewer k-points, on the structure relaxed from parallel spins. With the two compared states relaxed and with the full k-points, this state lies 85 meV per Cu or Ni atom below parallel spins. The list leaves out further states, from −40 up."]}}